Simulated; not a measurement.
{"formula": "Pd9In2Sn", "space_group": "P4/mmm", "property": "relaxed structure and formation energy", "method": {"name": "r²SCAN", "program": "dft", "known_error": "On alloys and other crystals with few anions or none in our tests, it missed measured formation enthalpies by 0.05 eV per atom and volumes by 1.5% on average. Its competing phases and elements may have used any of our builds. Put on one zero, their energies agreed within 0.13 meV per atom in nine of ten, but about one magnetic run in fifty ended in another state."}, "notes": ["A learned potential took the relaxation's first steps, and DFT finished it. No distortion of lower symmetry was looked for, except any that an order of spins or orbitals brings, so the crystal may be unstable against one.", "The values with spin–orbit coupling rest on a further run, with no atom moved. All the others leave it out.", "The hull is built from a list of measured and predicted phases of these elements, in the same method. Most of those were relaxed by a learned potential and then loosely by DFT, which in a few left the potential's cell as it was.", "In our tests the cohesive energies of 22 transition metals missed by 0.4 eV per atom on average, and a compound carries its elements' errors in proportion.", "The states at the Fermi level are averaged over about 0.1 eV.", "A label such as Pd1 counts that element's sites, in the structure's order.", "The formation energy is relative to fcc Pd (ferromagnetic in r²SCAN, unlike the real metal; the moments lower that metal by about 10 meV per Pd atom), tetragonal In and grey Sn.", "Our list of phases has no other structure of this formula, so none was compared.", "r²SCAN puts grey tin, the reference for Sn, about 0.1 eV per atom too far below white tin, the metal (against the real difference in Mehl et al., arXiv:2010.07168). So a metal's formation energy can be about 0.1 eV too high for each Sn atom, as our fit to measured intermetallics also finds, with a wide scatter. That changes its energy above the hull only where elemental Sn is a competing phase."], "structure": {"cell": {"a": 3.997, "c": 12.017}, "sites": [["Pd", "1a", 0, 0, 0], ["Pd", "2e", 0, 0.5, 0.5], ["Pd", "2g", 0, 0, 0.3321], ["Pd", "4i", 0, 0.5, 0.1654], ["In", "2h", 0.5, 0.5, 0.334], ["Sn", "1c", 0.5, 0.5, 0]], "relaxed_in": "r²SCAN", "before_relaxation": {"source": "a calculated one from the Alexandria database", "space_group": "P4/mmm", "cell": {"a": 4.041, "c": 12.094}, "sites": [["Pd", "1a", 0, 0, 0], ["Pd", "2e", 0, 0.5, 0.5], ["Pd", "2g", 0, 0, 0.3323], ["Pd", "4i", 0, 0.5, 0.1654], ["In", "2h", 0.5, 0.5, 0.3342], ["Sn", "1c", 0.5, 0.5, 0]]}}, "values": {"formation_energy_eV_per_atom": -0.48, "energy_above_hull_meV_per_atom": 22, "cohesive_energy_eV_per_atom": 4.23, "band_gap_eV": 0.0, "states_at_fermi_level_per_eV_per_atom": 0.67, "unenhanced_sommerfeld_coefficient_mJ_per_K2_per_mol_of_atoms": 1.57, "density_g_per_cm3": 11.3, "volume_Å3_per_atom": 16.0, "magnetic_order": "none", "formation_energy_with_spin_orbit_eV_per_atom": -0.477, "band_gap_with_spin_orbit_eV": 0.0, "states_at_fermi_level_with_spin_orbit_per_eV_per_atom": 0.66, "dimensions_of_bonding": 3, "is_polar": false, "nearest_neighbours_Å": {"Pd–In": 2.82, "Pd–Pd": 2.82, "Pd–Sn": 2.82}, "neighbours": {"Pd1": "8 Pd at 2.82 Å and 4 Sn at 2.83 Å [cuboctahedron]", "Pd2": "4 In at 2.82 Å and 8 Pd (4 at 2.83 and 4 at 2.84 Å) [cuboctahedron]", "Pd3": "4 In at 2.83 Å and 8 Pd (4 at 2.83 and 4 at 2.84 Å) [cuboctahedron]", "Pd4": "8 Pd (2 at 2.82 and 6 at 2.83 Å), 2 Sn at 2.82 Å and 2 In at 2.85 Å [cuboctahedron]", "In": "12 Pd (4 at 2.82, 4 at 2.83 and 4 at 2.85 Å) [cuboctahedron]", "Sn": "12 Pd (8 at 2.82 and 4 at 2.83 Å) [cuboctahedron]"}, "shortest_distances_of_other_pairs_Å": {"In–In": 3.99, "Sn–Sn": 4.0}, "lowest_mixture_of_other_formulas": [{"formula": "Pd3In", "space_group": "I4/mmm", "share_of_atoms": 0.667, "formation_energy_eV_per_atom": -0.503, "structure_is_from": "the Materials Project"}, {"formula": "Pd3Sn", "space_group": "Pm-3m", "share_of_atoms": 0.333, "formation_energy_eV_per_atom": -0.5, "structure_is_from": "the Materials Project"}], "energy_above_that_mixture_meV_per_atom": 22}, "notes_on_the_results": {"notes": ["The relaxed crystal is itself among the listed phases, one from Alexandria.", "No lower state came from starting with parallel spins."]}, "run_times": {"relaxation_and_ground_state": ["The learned potential PET-MAD, first guess at the structure, which DFT may not use (12 atoms): 12 s on 4 vCPUs (AMD EPYC).", "r²SCAN single point, 5 runs (12 atoms): from 13 s (243 k-points, light settings) to 20 s (243 k-points, spin-polarised, light settings) on 4 vCPUs (AMD EPYC), summing to 87 s.", "r²SCAN relaxation (12 atoms, 196 k-points, 5 steps): 9 s on 16 vCPUs (AMD EPYC).", "r²SCAN single point with band energies (12 atoms, 256 k-points, bands at 126 k-points): 12 s on 16 vCPUs (AMD EPYC).", "r²SCAN single point with density of states (12 atoms, 150 k-points, 1,200-point k-mesh for the density of states): 12 s on 16 vCPUs (AMD EPYC).", "r²SCAN+SOC single point with density of states (12 atoms, 150 k-points, 1,200-point k-mesh for the density of states): 41 s on 16 vCPUs (AMD EPYC).", "Together these used 26 vCPU-minutes."]}}